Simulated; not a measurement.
{"formula": "Nb2NiPd", "space_group": "P4/mmm", "property": "Bader charges", "method": {"name": "r²SCAN, with Bader's analysis of the density", "program": "our DFT code", "known_error": "In our tests on over 100 crystals, our DFT code's and VASP's mean charges of an element differed by 0.01 e in the median, and by about 0.3 e at most, in perchlorates, where our DFT code's match a calculation with all the electrons."}, "notes": ["A Bader charge is not an oxidation state: in a salt it's usually smaller, and in an alloy it also counts how the atoms share the space.", "Our own script averages the atoms' charges, and gives any maximum of the density on a bond between two like atoms of a non-metal or metalloid to those atoms.", "Electrons between the atoms, as in an electride, count as an atom's unless the density has a maximum there."], "structure": {"cell": {"a": 2.769, "c": 7.861}, "sites": [["Nb", "2g", 0, 0, 0.2341], ["Ni", "1c", 0.5, 0.5, 0], ["Pd", "1d", 0.5, 0.5, 0.5]], "relaxed_in": "r²SCAN", "starting_structure": "a calculated one from the Alexandria database"}, "values": {"mean_charges_e": {"Nb": 0.84, "Ni": -0.81, "Pd": -0.87}, "mean_basin_volumes_Å3": {"Nb": 14.3, "Ni": 14.1, "Pd": 17.6}}, "ground_state": {"method": "r²SCAN", "program": "our DFT code", "energy_above_hull_meV_per_atom": 62, "magnetic_order": "none"}, "run_times": {"this_property": ["Our DFT code, r²SCAN single point with Bader charges (4 atoms, 3,468 k-points): 21 s on 4 vCPUs (AMD EPYC)."]}}